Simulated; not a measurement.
{"fragment": "Si2H6", "formula": "Si2H6", "face": "Rh(111)", "about": "Part of a network of reactions for the thermal atomic layer deposition of Rh on itself. The slab was cut from the crystal at rev-vdW-DF2's lattice (a = 3.811 Å), and is 6.6 Å thick, with its lowest 50% of atoms held. In rev-vdW-DF2's tests of this slab with Cl, CO and an adatom, a finer k-mesh than the energies' moved an energy of adsorption by up to 0.01 eV (0.6%), a wider cell (where the site was the same) by 0.04 eV (2.1%), and more held layers by 0.06 eV (3.0%), where the percentages are of those energies' mean size. The clean slab has no moment in rev-vdW-DF2, but r²SCAN+rVV10 has a magnetic state that is 3 meV an atom lower, which isn't used.", "method": "Plane-wave PAW DFT. rev-vdW-DF2 made the structures and vibrations, from starts that learned potentials proposed, and r²SCAN+rVV10, optB88-vdW and RPBE are single points on those structures. optB88-vdW is close kin to rev-vdW-DF2, so their agreement shows little, and RPBE has no dispersion, so it binds large fragments too weakly. A star marks what is adsorbed. Each fragment is alone in its cell on a clean face, where a film that grows is crowded and rough. Energies are electronic, with no zero-point energy unless they say so. The slab is Rh64, with its lowest 32 atoms held, in a cell of 1.01 nm² by 25 Å, with a dipole correction. Its k-mesh is 2×2 shifted for structures and 3×3 shifted for energies, which are extrapolated from a Gaussian smearing of 0.2 eV. Each energy had a search for lower electronic states. rev-vdW-DF2's also tested for a magnet, and the other methods have spin only where it found one. Free molecules and solids were relaxed in rev-vdW-DF2 too, in cells and meshes of their own, and each method has one cutoff for them and the slab. Atoms count as bonded within 1.22 times the sum of their covalent radii plus 0.1 Å, and hollows of different stacking aren't told apart. Wavenumbers are with the slab held still, so by the reduced mass the stretch of a bond to one of its atoms is too low, by up to about half where that atom is much the lighter.", "search": "The learned potential PET-MAD relaxed 40 starts, which were made by bringing the free molecule down onto the face, so a form that lies behind a barrier isn't among them. Another learned potential relaxed 96 more starts. DFT relaxed 2 of the proposed structures.", "known_errors": ["Against 9 binding energies of H, O and small molecules on Ru, Rh and Ir, derived from measurements, the mean absolute error was 0.33 eV (29% of the mean size) in rev-vdW-DF2, 0.49 (43%) in r²SCAN+rVV10, 0.33 (29%) in optB88-vdW and 0.29 (25%) in RPBE. In rev-vdW-DF2, all of them were too strong. RPBE's error is mostly that of NH₃ and two alkanes, which it binds too weakly or not at all. In rev-vdW-DF2, 7 differences between them of over 0.2 eV (0.61 on average) were 25% off, and 100% had the right sign. So rev-vdW-DF2 missed our pass mark (0.2 eV and 25%, with differences under 50% off and 85% right in sign). Trends between faces are barely tested. No measured case had a halogen, a precursor or a large ligand, or was on Mo or a compound.", "A random 75 early fragments were searched again, about three times as hard and from another seed. In rev-vdW-DF2 that found a state over 0.1 eV lower (3% of a mean formation energy) in 6 of them, by at most 0.8 eV. The larger ones among them had had about 50 to 65 starts on PET-MAD, where later ones have 112."], "first_starts_that_became_something_else_on_PET-MAD": {"2 SiH* + 4 H*": 19, "SiHSiH* + 4 H*": 13, "SiH3Si* + 3 H*": 8}, "outcome": "No minimum was found in which it stays whole. In rev-vdW-DF2 the lowest of its starts relaxed to 2 SiH* + 4 H*.", "run_times": ["a search for a fragment's poses with the learned potential PET-MAD (72 atoms): 198 s on 16 vCPUs (AMD EPYC).", "relaxations with a learned potential, and not DFT (72 atoms): 19 s on one shared H100.", "rev-vdW-DF2 relaxation of a slab, 3 runs (64 to 72 atoms): 27 to 284 s each on 16 vCPUs (AMD EPYC).", "rev-vdW-DF2 single point on a slab, with a search for lower electronic states, 2 runs (64 atoms): 18 to 247 s each on 16 vCPUs (AMD EPYC).", "r²SCAN+rVV10 single point on a slab, with a search for lower electronic states (64 atoms): 101 s on 16 vCPUs (AMD EPYC).", "optB88-vdW single point on a slab, with a search for lower electronic states (64 atoms): 40 s on 16 vCPUs (AMD EPYC).", "RPBE single point on a slab, with a search for lower electronic states (64 atoms): 29 s on 16 vCPUs (AMD EPYC)."]}